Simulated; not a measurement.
{"formula": "Sc5MgGa4", "space_group": "P4/mmm", "property": "electric field gradients and quadrupole couplings", "method": {"name": "r²SCAN", "program": "dft", "known_error": "In our tests on 74 crystals, 83 quadrupole couplings of various elements lay typically 10% from the measured ones, and within 25% four times in five, though small ones can be far off."}, "notes": ["The gradients are for atoms at rest. Vzz is the tensor's principal value of largest size. A coupling is the size of eQVzz/h, for the isotope's tabulated quadrupole moment Q (Stone, IAEA, INDC(NDS)-0833, 2021). A site's number counts its element's sites in the structure's order."], "caution": "Some of these results are doubtful; see the notes after them.", "structure": {"cell": {"a": 3.392, "c": 16.895}, "sites": [["Sc", "1a", 0, 0, 0], ["Sc", "2g", 0, 0, 0.1936], ["Sc", "2g", 0, 0, 0.3872], ["Mg", "1d", 0.5, 0.5, 0.5], ["Ga", "2h", 0.5, 0.5, 0.097], ["Ga", "2h", 0.5, 0.5, 0.2935]], "relaxed_in": "r²SCAN", "starting_structure": "a calculated one from the Alexandria database"}, "values": {"sites": {"Sc1": {"Vzz_1e21_V_per_m2": -0.17, "asymmetry": 0.0, "isotope": "45Sc", "quadrupole_coupling_size_MHz": 0.922, "highest_NQR_line_MHz": 0.198}, "Sc2": {"Vzz_1e21_V_per_m2": -0.29, "asymmetry": 0.0, "isotope": "45Sc", "quadrupole_coupling_size_MHz": 1.55, "highest_NQR_line_MHz": 0.332}, "Sc3": {"Vzz_1e21_V_per_m2": 0.27, "asymmetry": 0.0, "isotope": "45Sc", "quadrupole_coupling_size_MHz": 1.43, "highest_NQR_line_MHz": 0.307}, "Mg": {"Vzz_1e21_V_per_m2": 1.2, "asymmetry": 0.0, "isotope": "25Mg", "quadrupole_coupling_size_MHz": 5.76, "highest_NQR_line_MHz": 1.73}, "Ga1": {"Vzz_1e21_V_per_m2": 0.24, "asymmetry": 0.0, "Vzz_axis": "along c", "isotope": "69Ga", "quadrupole_coupling_size_MHz": 0.977, "highest_NQR_line_MHz": 0.488}, "Ga2": {"Vzz_1e21_V_per_m2": -1.63, "asymmetry": 0.0, "Vzz_axis": "along c", "isotope": "69Ga", "quadrupole_coupling_size_MHz": 6.72, "highest_NQR_line_MHz": 3.36}}}, "ground_state": {"method": "r²SCAN", "program": "dft", "energy_above_hull_meV_per_atom": 83, "magnetic_order": "none"}, "notes_on_the_results": {"notes": ["By Löwdin's projections, Ga1's p orbital along the axis of Vzz holds 0.83 electrons, and the two across it 0.84 each on average; Ga2's p orbital along the axis of Vzz holds 0.96 electrons, and the two across it 0.84 each on average. These counts move charge from anions to cations, so they compare only between sites with like neighbours, and to about 0.03 electron. In our tests an imbalance of under 0.2 electron followed the gradient poorly.", "At Sc1, Sc2, Sc3 and Mg, a coarser mesh of k-points may change the gradient by up to a quarter, or by 0.04 × 10²¹ V/m² where it is small."]}, "run_times": {"this_property": ["r²SCAN single point with electric field gradients, 2 runs (10 atoms): 7 s (1,014 k-points) and 15 s (2,028 k-points) on 16 vCPUs (AMD EPYC).", "r²SCAN single point (10 atoms, 484 k-points): 26 s on 4 vCPUs (AMD EPYC).", "Together these used 7.6 vCPU-minutes."]}}